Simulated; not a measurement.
{"material": "amorphous Si₅₃Al₃₇La₁₀ oxide", "family": "silicate glasses and oxynitrides", "design": {"base": "Si", "second": "La", "second_percent": 10, "third": "Al", "third_percent": 37, "fourth": null, "fourth_percent": 0, "nitrogen": 0}, "nominal_atomic_percent": {"Al": 13.38, "La": 3.62, "O": 63.83, "Si": 19.17}, "method": "One cell of this glass, which learned potentials quenched from the melt and DFT then relaxed. One cell's values scatter about the glass's. Springs kept the hot anions from pairing. So fast a quench leaves more disorder than a real glass has, and the composition may really crystallise or unmix. VASP then calculated the cells in r²SCAN+rVV10 at one k-point, without spin. A cell counts as relaxed if no force is over 0.15 eV/Å. A learned potential proposes how the ions follow a strain or a field, and directions in which it slides are pinned. That can leave one cell's modulus a fifth too high. The moduli are Voigt's averages, an upper bound. Neighbours are counted within 1.32 times the cation's usual distance to its three nearest anions, and their means are over the cations. The mean bond length averages each kind of bond's median. The formation energy is from the elements' crystals and molecules, whose runs had their own cutoff and k-meshes, with no correction. The electrons' responses are plain r²SCAN's. The spectrum is of independent electrons on a finer mesh, with the empty bands raised by HSE06's shift. Tauc's line is fitted where α is 30,000 to 200,000 per cm, and no gap is given where it ends well below the cells' lowest transitions. The index is at 633 nm, from ε∞ in a finite field, with that spectrum's dispersion.", "check_against_measurements": {"summary": "Against measurements on dense films and bulk glasses of oxides and oxynitrides, this method's mean error, and its root-mean-square error in a change, were: density 1% low and 5% (45 cases); Young's modulus 18% low and 21% (29 cases); index 1% high and 3% (34 cases); dielectric constant κ 3% low and 37% (76 cases); Tauc gap 13% low and 23% (31 cases, and 1 with no value). Over amorphous materials of all sorts, they were 1% high and 2% for 50 bond lengths, and 1% high and 13% for 53 coordination numbers. No formation energy or thermal conductivity was compared.", "properties": {"density": {"bar": "met", "least_change_taken_as_resolved": "12%"}, "Young's modulus": {"bar": "missed, with an error in a change of 21% (23% among films), against a bar of 11% and 64% for predicting no change", "least_change_taken_as_resolved": "26%"}, "refractive index": {"bar": "missed, with an error in a change of 4.1% among films, against a bar of 3.5% and 19% for predicting no change", "least_change_taken_as_resolved": "7%"}, "dielectric constant κ": {"bar": "missed, with an error in a change of 37% (45% among films), against a bar of 15% and 90% for predicting no change", "least_change_taken_as_resolved": "57%"}, "Tauc gap": {"bar": "missed, with an error in a change of 23%, against a bar of 9% and 39% for predicting no change", "least_change_taken_as_resolved": "26%"}, "mean bond length": {"bar": "missed, with an error in a change of 2.7% among films, against a bar of 2% and 22% for predicting no change", "least_change_taken_as_resolved": "4%"}, "mean coordination number": {"bar": "missed, with an error in a change of 13% (15% among films), against a bar of 10% and 69% for predicting no change", "least_change_taken_as_resolved": "17%"}}}, "atoms_in_the_cell": {"Al": 14, "La": 4, "O": 65, "Si": 19}, "density_g_per_cm3": 3.054, "youngs_modulus_gpa": 86.747, "mean_coordination": 4.378, "mean_bond_length_angstrom": 1.83, "formation_energy_ev_per_atom": -3.144, "static_dielectric_constant": 6.469, "refractive_index": 1.606, "tauc_gap_ev": 6.564, "bulk_modulus_gpa": 63.781, "shear_modulus_gpa": 34.063, "electronic_dielectric_constant": 2.547, "hse06_gap_between_levels_at_gamma_ev": 5.982, "failures": [], "structure_from_the_learned_potential": {"cubic_cell_side_angstrom": 11.08, "positions_angstrom": {"Al": [[2.437, 1.249, 8.665], [7.095, 3.796, 0.561], [5.948, 9.687, 6.7], [3.326, 10.691, 0.309], [6.985, 2.69, 8.567], [0.405, 6.305, 10.883], [7.326, 5.542, 9.238], [8.597, 10.88, 5.921], [2.865, 3.601, 2.382], [10.907, 8.865, 5.246], [0.239, 10.74, 0.339], [9.439, 1.868, 1.59], [2.85, 4.664, 7.539], [10.671, 10.797, 8.163]], "La": [[8.003, 3.855, 5.725], [1.904, 9.539, 2.986], [7.274, 8.269, 3.921], [10.069, 2.933, 9.707]], "O": [[6.836, 3.959, 9.827], [3.807, 1.827, 7.889], [2.799, 7.146, 2.366], [9.137, 5.549, 9.408], [8.64, 8.18, 2.299], [3.687, 10.525, 3.808], [6.134, 2.76, 7.044], [3.122, 10.883, 9.572], [3.645, 6.957, 4.775], [9.133, 9.341, 5.289], [1.801, 0.012, 1.022], [4.422, 6.502, 0.44], [7.369, 3.156, 3.673], [11.064, 7.251, 9.189], [2.742, 6.374, 7.192], [4.406, 9.942, 7.396], [4.563, 1.431, 5.437], [3.332, 9.02, 0.844], [9.276, 0.228, 9.04], [7.104, 5.507, 7.472], [4.805, 8.899, 9.742], [1.93, 7.075, 10.878], [10.385, 1.117, 0.322], [8.162, 0.897, 2.251], [10.509, 3.899, 5.127], [0.379, 9.986, 9.71], [10.873, 9.424, 1.383], [0.601, 4.645, 10.341], [1.299, 5.657, 5.189], [3.898, 4.815, 3.073], [3.098, 4.431, 9.231], [7.319, 9.644, 9.796], [10.951, 8.159, 3.561], [5.439, 6.905, 2.816], [1.562, 2.321, 9.74], [2.643, 3.823, 0.684], [10.583, 6.819, 1.15], [8.769, 7.506, 7.65], [0.634, 10.467, 4.96], [10.39, 5.668, 7.023], [8.764, 3.2, 0.605], [3.919, 3.936, 6.363], [10.254, 2.228, 3.09], [5.843, 0.95, 3.206], [1.173, 0.57, 7.52], [7.942, 6.39, 5.24], [6.869, 5.491, 0.966], [2.366, 8.636, 8.59], [10.084, 0.534, 6.585], [6.846, 1.154, 9.352], [6.344, 8.185, 0.759], [6.651, 7.072, 9.562], [1.354, 3.689, 3.2], [7.923, 1.046, 4.955], [6.449, 8.051, 6.523], [1.453, 8.181, 5.595], [0.969, 1.919, 5.106], [4.751, 0.401, 0.794], [1.215, 3.939, 7.242], [7.423, 10.575, 7.323], [8.61, 2.983, 7.926], [3.67, 2.082, 2.543], [5.954, 10.217, 5.033], [5.94, 2.727, 1.21], [10.995, 9.174, 7.46]], "Si": [[4.565, 2.51, 6.657], [0.783, 8.674, 8.757], [3.708, 9.541, 8.76], [3.128, 7.425, 0.755], [7.705, 10.964, 8.958], [4.889, 0.242, 4.426], [0.254, 2.926, 4.002], [2.307, 6.839, 5.731], [10.214, 8.092, 2.082], [2.086, 3.825, 10.297], [7.44, 1.57, 3.496], [7.532, 6.888, 6.725], [6.304, 8.465, 10.231], [4.985, 1.618, 1.793], [3.921, 6.354, 3.309], [0.536, 0.647, 5.936], [9.835, 6.482, 8.293], [5.85, 6.679, 1.201], [0.381, 4.768, 6.164]]}}, "structure_relaxed_by_dft": {"cubic_cell_side_angstrom": 11.088, "positions_angstrom": {"Al": [[2.442, 1.241, 8.677], [7.099, 3.795, 0.565], [5.95, 9.698, 6.709], [3.326, 10.697, 0.314], [6.997, 2.698, 8.568], [0.398, 6.306, 10.885], [7.346, 5.545, 9.256], [8.596, 10.893, 5.924], [2.867, 3.602, 2.383], [10.912, 8.877, 5.25], [0.238, 10.736, 0.335], [9.451, 1.86, 1.591], [2.843, 4.667, 7.543], [10.679, 10.8, 8.169]], "La": [[8.009, 3.877, 5.717], [1.9, 9.549, 2.992], [7.283, 8.276, 3.928], [10.069, 2.938, 9.723]], "O": [[6.859, 3.959, 9.838], [3.815, 1.808, 7.893], [2.802, 7.146, 2.368], [9.155, 5.559, 9.42], [8.639, 8.18, 2.297], [3.702, 10.527, 3.809], [6.137, 2.774, 7.052], [3.124, 10.885, 9.586], [3.642, 6.957, 4.78], [9.14, 9.356, 5.292], [1.8, 0.002, 1.024], [4.421, 6.509, 0.437], [7.371, 3.164, 3.672], [11.077, 7.253, 9.19], [2.727, 6.376, 7.198], [4.406, 9.955, 7.398], [4.58, 1.436, 5.439], [3.34, 9.026, 0.843], [9.287, 0.221, 9.044], [7.117, 5.514, 7.491], [4.816, 8.898, 9.741], [1.917, 7.087, 10.894], [10.394, 1.112, 0.32], [8.162, 0.902, 2.244], [10.513, 3.902, 5.124], [0.382, 9.991, 9.716], [10.877, 9.42, 1.371], [0.613, 4.651, 10.336], [1.288, 5.671, 5.184], [3.902, 4.81, 3.083], [3.105, 4.42, 9.23], [7.326, 9.658, 9.809], [10.954, 8.175, 3.561], [5.436, 6.909, 2.818], [1.567, 2.317, 9.751], [2.645, 3.83, 0.687], [10.583, 6.811, 1.152], [8.774, 7.525, 7.663], [0.635, 10.48, 4.966], [10.392, 5.686, 7.018], [8.766, 3.195, 0.62], [3.897, 3.926, 6.365], [10.276, 2.202, 3.09], [5.846, 0.959, 3.208], [1.17, 0.576, 7.533], [7.953, 6.406, 5.256], [6.868, 5.49, 0.97], [2.375, 8.639, 8.596], [10.09, 0.532, 6.588], [6.855, 1.164, 9.355], [6.34, 8.193, 0.762], [6.681, 7.078, 9.579], [1.355, 3.694, 3.2], [7.933, 1.052, 4.952], [6.446, 8.061, 6.542], [1.452, 8.194, 5.593], [0.969, 1.929, 5.119], [4.757, 0.392, 0.796], [1.204, 3.952, 7.245], [7.427, 10.588, 7.327], [8.626, 2.988, 7.934], [3.67, 2.08, 2.54], [5.975, 10.234, 5.044], [5.942, 2.725, 1.204], [11.01, 9.179, 7.459]], "Si": [[4.567, 2.51, 6.665], [0.79, 8.679, 8.761], [3.714, 9.547, 8.766], [3.127, 7.433, 0.756], [7.711, 10.975, 8.962], [4.902, 0.242, 4.431], [0.256, 2.926, 4.004], [2.301, 6.849, 5.734], [10.218, 8.093, 2.08], [2.09, 3.823, 10.303], [7.443, 1.576, 3.496], [7.533, 6.902, 6.744], [6.315, 8.471, 10.24], [4.989, 1.614, 1.793], [3.92, 6.353, 3.315], [0.539, 0.652, 5.945], [9.844, 6.495, 8.297], [5.85, 6.684, 1.2], [0.373, 4.779, 6.161]]}}, "run_times": ["melt and quench on the learned potential PET-MAD-S 1.6 (with VASP's single points, to correct its pressure), 6 runs (97 to 102 atoms): 3,992 to 4,408 s each on 4 vCPUs (Intel Xeon).", "r²SCAN+rVV10 relaxation in VASP, 6 runs (97 to 102 atoms): 222 to 847 s each on 16 vCPUs (AMD EPYC, Intel Xeon).", "r²SCAN response to a field in VASP, 4 runs (97 to 102 atoms): 985 to 1,653 s each on 16 vCPUs (AMD EPYC, Intel Xeon).", "r²SCAN+rVV10 force constants in VASP, 4 runs (97 to 102 atoms): 397 to 529 s each on 16 vCPUs (AMD EPYC, Intel Xeon).", "r²SCAN+rVV10 elastic constants in VASP, 6 runs (97 to 102 atoms): 589 to 1,686 s each on 16 vCPUs (AMD EPYC, Intel Xeon).", "HSE06 levels in VASP, 4 runs (97 to 102 atoms): 71 to 345 s each on 16 vCPUs (AMD EPYC, Intel Xeon).", "r²SCAN optical spectrum in VASP, 4 runs (97 to 102 atoms): 355 to 450 s each on 16 vCPUs (AMD EPYC).", "r²SCAN response to a field in VASP (again, by damped steps, as the Born charges had missed their sum rule) (102 atoms): 1,210 s on 16 vCPUs (AMD EPYC)."]}